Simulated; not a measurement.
{"formula": "BaYZn3GaO7", "space_group": "P6_3mc", "property": "electric field gradients and quadrupole couplings", "method": {"name": "r²SCAN", "program": "dft", "known_error": "In our tests on 74 crystals, 83 quadrupole couplings of various elements lay typically 10% from the measured ones, and within 25% four times in five, though small ones can be far off."}, "notes": ["The gradients are for atoms at rest. Vzz is the tensor's principal value of largest size. A coupling is the size of eQVzz/h, for the isotope's tabulated quadrupole moment Q (Stone, IAEA, INDC(NDS)-0833, 2021). A site's number counts its element's sites in the structure's order.", "The remaining notes are on the crystal's structure and ground state.", "The gap in r²SCAN is typically 20 to 30% too narrow, by our tests."], "caution": "Some of these results are doubtful; see the notes after them.", "values": {"sites": {"Ba": {"Vzz_1e21_V_per_m2": -2.31, "asymmetry": 0.0, "isotope": "137Ba", "quadrupole_coupling_size_MHz": 13.2, "highest_NQR_line_MHz": 6.6}, "Y": {"Vzz_1e21_V_per_m2": 0.164, "asymmetry": 0.0}, "Zn": {"Vzz_1e21_V_per_m2": -4.6, "asymmetry": 0.5, "isotope": "67Zn", "quadrupole_coupling_size_MHz": 13.6, "highest_NQR_line_MHz": 3.9}, "Ga": {"Vzz_1e21_V_per_m2": 2.1, "asymmetry": 0.0, "Vzz_axis": "along c (towards a neighbouring O)", "isotope": "69Ga", "quadrupole_coupling_size_MHz": 8.7, "highest_NQR_line_MHz": 4.35}, "O1": {"Vzz_1e21_V_per_m2": 3.02, "asymmetry": 0.0, "isotope": "17O", "quadrupole_coupling_size_MHz": 1.87, "highest_NQR_line_MHz": 0.561}, "O2": {"Vzz_1e21_V_per_m2": 4.86, "asymmetry": 0.48, "isotope": "17O", "quadrupole_coupling_size_MHz": 3.01, "highest_NQR_line_MHz": 0.867}, "O3": {"Vzz_1e21_V_per_m2": 3.33, "asymmetry": 0.95, "isotope": "17O", "quadrupole_coupling_size_MHz": 2.06, "highest_NQR_line_MHz": 0.55}}}, "structure": {"cell": {"a": 6.336, "c": 10.304}, "sites": [["Ba", "2b", "1/3", "2/3", 0], ["Y", "2b", "1/3", "2/3", 0.3488], ["Zn", "6c", 0.1708, 0.8292, 0.6643], ["Ga", "2a", 0, 0, 0.4137], ["O", "2a", 0, 0, 0.2326], ["O", "6c", 0.1588, 0.8412, 0.4719], ["O", "6c", 0.4929, 0.5071, 0.2144]], "relaxed_in": "r²SCAN", "starting_structure": "a calculated one from the Materials Project"}, "ground_state": {"method": "r²SCAN", "program": "dft", "energy_above_hull_meV_per_atom": 0, "magnetic_order": "none"}, "notes_on_the_results": {"notes": ["By Löwdin's projections, Ga's p orbital along the axis of Vzz holds 0.46 electrons, and the two across it 0.47 each on average. These counts move charge from anions to cations, so they compare only between sites with like neighbours, and to about 0.03 electron. In our tests an imbalance of under 0.2 electron followed the gradient poorly.", "Where the asymmetry is near 1, Vzz's sign and axis say little."]}, "run_times": {"this_property": ["r²SCAN single point with electric field gradients (26 atoms, 144 k-points): 38 s on 4 vCPUs (AMD EPYC).", "r²SCAN single point (26 atoms, 144 k-points): 59 s on 4 vCPUs (AMD EPYC).", "Together these used 6.5 vCPU-minutes."]}}